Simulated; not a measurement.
{"formula": "Ni2CuAl3", "space_group": "P4/mmm", "property": "Bader charges", "method": {"name": "r²SCAN, with Bader's analysis of the density", "program": "our DFT code", "known_error": "In our tests on over 100 crystals, our DFT code's and VASP's mean charges of an element differed by 0.01 e in the median, and by about 0.3 e at most, in perchlorates, where our DFT code's match a calculation with all the electrons."}, "notes": ["Sites are numbered by element in the order of the structure's list, and are given only where an element's atoms differ by 0.05 e or more.", "A Bader charge is not an oxidation state: in a salt it's usually smaller, and in an alloy it also counts how the atoms share the space.", "Our own script averages the atoms' charges, and gives any maximum of the density on a bond between two like atoms of a non-metal or metalloid to those atoms.", "Electrons between the atoms, as in an electride, count as an atom's unless the density has a maximum there."], "structure": {"cell": {"a": 2.896, "c": 8.65}, "sites": [["Ni", "2g", 0, 0, 0.3361], ["Cu", "1a", 0, 0, 0], ["Al", "1d", 0.5, 0.5, 0.5], ["Al", "2h", 0.5, 0.5, 0.1766]], "relaxed_in": "r²SCAN", "starting_structure": "a calculated one from the Alexandria database"}, "values": {"mean_charges_e": {"Ni": -1.96, "Cu": -1.41, "Al": 1.77}, "charges_of_unlike_sites_e": {"Al1": 1.86, "Al2": 1.73}, "mean_basin_volumes_Å3": {"Ni": 18.1, "Cu": 17.3, "Al": 6.3}}, "ground_state": {"method": "r²SCAN", "program": "our DFT code", "energy_above_hull_meV_per_atom": 13, "magnetic_order": "none"}, "run_times": {"this_property": ["Our DFT code, r²SCAN single point with Bader charges (6 atoms, 1,152 k-points): 22 s on 4 vCPUs (AMD EPYC)."]}}